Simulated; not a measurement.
{"formula": "BaZnOTe", "space_group": "P3m1", "property": "orbital make-up of the electronic states", "method": {"name": "r²SCAN+rVV10, with Löwdin's projections of the states", "program": "our DFT code", "known_error": "In our tests on 61 crystals, our DFT code and VASP agreed within 0.05 eV on a centre and 1 point on a share nine times in ten, but another choice of orbitals often changes a share by 10 to 60% of itself, and typically moves a centre by 0.1 eV, or by 0.3 for an early metal's d and 0.7 for a metal's p."}, "notes": ["Our DFT code projects the states on free atoms' orbitals, made orthogonal by Löwdin's method, and our own script averages over energy, so counts and shares are approximate.", "A shell's centre is the mean energy of the middle 80% of its filled states, over all its element's atoms, and its marks are the means around their 10% and 90% points. Its count includes its share of the bonds, so a formally empty shell has one too.", "What a shell has below the lowest energy that is counted, as in the 2s bands of N, O and F, is left out, so its count can be short.", "In our tests against measurement (in arXiv:1505.05245 and arXiv:2007.11150), r²SCAN put the d states of Zn and Cd 1.6 to 3.2 eV too high.", "Energies are from the valence-band top, and states are counted down to −12 eV, or −17 for Ba 5p, Zn 3d and Te 5s. A shell may have gaps between its marks, so its centre is a mean and needn't be a level. Weight in a distant band can pull a mark far out, and the centre too.", "The shares of the highest filled and the lowest empty state are means over any states that are degenerate with them. Those within 0.3 eV can differ, since a flatter band nearby can outweigh that state.", "The empty d shell of Ba is projected on for the shares, and not for the counts.", "The d shell of Ba is wide enough to take in part of the neighbours' states, so its weight in the filled states can be too high.", "These states are calculated without spin–orbit coupling, which would split Ba 5p and Te 5p.", "The remaining notes are on the crystal's structure and ground state.", "The gap of an oxide of Zn, Cd, In or tetravalent Sn in r²SCAN+rVV10 is often half the real one.", "With spin–orbit coupling a gap in r²SCAN+rVV10 is usually too narrow, so it needn't be nearer the real one than the gap without."], "caution": "Some of these results are doubtful; see the notes after them.", "values": {"filled_shells": {"Ba 5p": {"electrons_per_atom": 5.9, "centre_eV": -11.71, "lower_mark_eV": -12.1, "upper_mark_eV": -10.8}, "Zn 3d": {"electrons_per_atom": 9.9, "centre_eV": -6.33, "lower_mark_eV": -6.5, "upper_mark_eV": -5.9}, "O 2p": {"electrons_per_atom": 5.4, "centre_eV": -1.91, "lower_mark_eV": -4.4, "upper_mark_eV": -0.8}, "Te 5s": {"electrons_per_atom": 1.9, "centre_eV": -10.61, "lower_mark_eV": -11.4, "upper_mark_eV": -8.4}, "Te 5p": {"electrons_per_atom": 5.2, "centre_eV": -1.95, "lower_mark_eV": -4.5, "upper_mark_eV": -0.7}}, "shares_within_0.3_eV_of_the_valence_band_top_percent": {"Te 5p": 85, "O 2p": 7, "Zn 3d": 4, "Ba 5d": 1, "the rest": 3}, "shares_within_0.3_eV_of_the_conduction_band_bottom_percent": {"Ba 5d": 30, "Te 5s": 7, "Te 5p": 6, "O 2p": 1, "the rest": 55}, "shares_of_the_highest_filled_state_percent": {"Te 5p": 86, "O 2p": 8, "Zn 3d": 4, "the rest": 2}, "shares_of_the_lowest_empty_state_percent": {"Te 5s": 24, "Te 5p": 7, "Ba 5d": 7, "O 2p": 5, "the rest": 58}}, "structure": {"cell": {"a": 4.319, "c": 6.237}, "sites": [["Ba", "1a", 0, 0, 0], ["Zn", "1b", "1/3", "2/3", 0.4026], ["O", "1b", "1/3", "2/3", 0.0997], ["Te", "1c", "2/3", "1/3", 0.5599]], "relaxed_in": "r²SCAN+rVV10", "starting_structure": "a calculated one from the Alexandria database"}, "ground_state": {"method": "r²SCAN+rVV10", "program": "our DFT code", "energy_above_hull_meV_per_atom": 48, "magnetic_order": "none"}, "notes_on_the_results": {"notes": ["The highest energy at which Ba 5p holds most of the states is −11.15 eV, with no empty range between that and the next filled states.", "The rest of the states lies in shells that aren't named, such as most elements' outer s, or in no orbital, as between the atoms. At the conduction-band bottom it is so large that the named shells are a poor description. Most metals' empty p shells aren't projected on, so their neighbours' counts and shares take in part of that weight.", "The remaining notes are on the crystal's structure and ground state.", "Another structure of this formula, one from Alexandria in space group P6_3mc, lies 14 meV per atom below the crystal."]}, "run_times": {"this_property": ["Our DFT code, r²SCAN+rVV10 single point with density of states, 2 runs (4 atoms, 196 k-points, 2,025-point k-mesh for the density of states): 24 s each on 4 vCPUs (AMD EPYC).", "Of these, the runs added for the analysis of the shells (methods run: r²SCAN+rVV10) used 96 vCPU-seconds.", "Of these, the runs added for the analysis of the band edges (methods run: r²SCAN+rVV10) used 96 vCPU-seconds.", "A calculation may also rest on runs that weren't added for it."]}}